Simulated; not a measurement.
{"formula": "Tl2Ba2CaCu2O8", "space_group": "I4/mmm", "property": "sound speeds, the Debye temperature, and rough estimates of the thermal conductivity", "method": {"name": "Christoffel's equation for sound, starting from the crystal as relaxed in RPBE", "program": "dft", "run_in": "RPBE", "by_quantity": ["Debye temperature, longitudinal speed of sound, transverse speed of sound: RPBE, from the elastic constants"], "in_general": "The elastic constants, from strained cells in the ground state's own method, give the speeds and the Debye temperature. Cahill's model gives the conductivity of a glass, and Slack's formula a rough one for the crystal, with no scattering calculated and the anharmonicity guessed from Poisson's ratio. In our test on 51 measured crystals, with r²SCAN's elastic constants, Slack's was typically off by a factor of 2.6, either way. The ground state's own program gives the stresses. Our own scripts fit the elastic constants to them, and apply the published formulas."}, "caution": "Some of these results are doubtful; see the notes after them.", "structure": {"cell": {"a": 3.946, "c": 30.776}, "sites": [["Tl", "4e", 0, 0, 0.2875], ["Ba", "4e", 0, 0, 0.1158], ["Ca", "2a", 0, 0, 0], ["Cu", "4e", 0, 0, 0.4499], ["O", "4e", 0, 0, 0.2203], ["O", "4e", 0, 0, 0.3534], ["O", "8g", 0, 0.5, 0.0523]], "relaxed_in": "RPBE", "starting_structure": "a calculated one from the Materials Project"}, "values": {"longitudinal_sound_speed_of_a_polycrystal_in_km/s": 4.1, "shear_sound_speed_of_a_polycrystal_in_km/s": 2.28, "Debye_mean_of_the_sound_speeds_in_km/s": 2.52, "highest_sound_speed_in_any_direction_in_km/s": 4.48, "lowest_sound_speed_in_any_direction_in_km/s": 1.94, "acoustic_impedance_of_a_polycrystal_in_MRayl": 27.8, "Debye_temperature_from_the_elastic_constants_in_K": 298, "least_lattice_thermal_conductivity_at_300_K_by_Cahill's_model_in_W/(m_K)": 0.71, "lattice_thermal_conductivity_at_300_K_by_Slack's_formula_in_W/(m_K)": null}, "notes_on_the_results": {"notes": ["Sound, from the elastic constants by the DFT code's RPBE: in a polycrystal 4.10 km/s lengthwise and 2.28 in shear, from a bulk modulus of 66.8 GPa, a shear modulus of 35.4 GPa and a density of 6.78 g/cm³. Its acoustic impedance is 27.8 MRayl.", "The three waves' speeds in km/s are 4.34, 2.67 and 1.94 along a; 4.08, 1.94 and 1.94 along c. Over all directions they range from 1.94 to 4.48.", "Debye temperature: 298 K, from a mean speed of 2.52 km/s, which is over the single crystal's directions and weights the slowest waves most.", "Cahill's model gives 0.71 W/(m K) at 300 K for the conductivity that its lattice would have as a glass, which is roughly the least that it could have.", "In RPBE it is a metal, whose electrons carry and scatter heat, so Slack's estimate is left out.", "A strain moves atoms by up to 0.15 Å, so a constant may depend on the strain's size."]}, "run_times": {"this_calculation": ["RPBE relaxation in a fixed cell for the elastic constants, 11 runs (15 atoms, 17×17×17 k-mesh): from 3.2 min (4 steps) to 40 min (8 steps) on 16 vCPUs, summing to 2.5 h.", "RPBE single point for the elastic constants (15 atoms, 17×17×17 k-mesh): 41 s on 16 vCPUs (AMD EPYC).", "Together these used 40 vCPU-hours."]}}